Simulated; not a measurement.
{"formula": "Ca2TaIr4Ge3", "space_group": "P-4m2", "property": "optical response and colour of a metal", "method": {"name": "r²SCAN", "program": "dft", "known_error": "In our tests on 21 metals, its reflectance near 633 nm missed the measured one by 4 percentage points in the median, but by 19 to 28 in copper, TiN and AuAl₂, and in an earlier test by 38 in VN."}, "notes": ["The spectrum is that of independent particles, without local fields or spin–orbit coupling. The free electrons' damping isn't calculated, but taken as 0.1 eV. The transitions between bands are smeared by 0.1 eV, and their lifetimes, which would smooth peaks and dips, are left out.", "A reflectance is a flat surface's at normal incidence, and the colour is that of its mirror reflection in daylight. They and ε are means over polarisations. The film is free-standing and has that mean ε, and the sunlight is AM1.5G. The sphere is far smaller than the wavelength, and a value for a range is a mean over photon energy. The dip is the lowest clear local minimum from 390 to 750 nm, and its place is only rough.", "The lowest plasmon is taken as the first energy at which ε₁ rises through zero with an ε₂ under 2, or under 5 if that zero is sharp. The strongest peak of energy loss can lie far higher. Over 8 eV ε₁ often grazes zero, so the plasmon can be many eV wide, and another zero could have counted. Its energy hasn't been tested against measurement."], "values": {"unscreened_plasma_energy_of_free_electrons_eV": 2.72, "least_unscreened_plasma_energy_over_polarisations_eV": 1.36, "polarisation_of_plasmon_and_onset": "across c", "lowest_plasmon_eV": 17.48, "interband_onset_eV": null, "reflectance_percent": {"450 nm": 45, "550 nm": 45, "633 nm": 54, "650 nm": 55}, "permittivity_at_633_nm": {"ε1": -1.2, "ε2": 19}, "dip_in_reflectance": {"wavelength_nm": 500, "reflectance_percent": 39}, "interband_ε2": {"0.5 eV": 32, "0.75 eV": 28, "1 eV": 19, "1.25 eV": 19, "1.5 eV": 20, "2 eV": 18, "3 eV": 14, "5 eV": 8.9}, "plasmonic_quality_−ε1/ε2_at_633_nm": 0.06, "colour_CIELAB": {"L*": 74, "a*": 7, "b*": 4, "C*": 8}, "sunlight_absorbed_by_an_opaque_piece_percent": 51, "daylight_through_a_10_nm_film_percent": 33, "width_of_hyperbolic_range_eV": 0.0, "absorption_of_a_small_sphere_in_water_um2_per_um3": {"400 to 700 nm": 14, "700 to 1350 nm": 5.1}, "mean_interband_ε2_from_800_to_2500_nm": 23}, "structure": {"cell": {"a": 4.143, "c": 10.705}, "sites": [["Ca", "2g", 0, 0.5, 0.2645], ["Ta", "1a", 0, 0, 0], ["Ir", "1c", 0.5, 0.5, 0.5], ["Ir", "1d", 0, 0, 0.5], ["Ir", "2g", 0, 0.5, 0.8614], ["Ge", "1b", 0.5, 0.5, 0], ["Ge", "2g", 0, 0.5, 0.6265]], "relaxed_in": "r²SCAN", "starting_structure": "a calculated one from the Alexandria database"}, "ground_state": {"method": "r²SCAN", "program": "dft", "energy_above_hull_meV_per_atom": 41, "magnetic_order": "none"}, "notes_on_the_results": {"notes": ["The free electrons' plasma energy is 2.72 eV (3.2 across c and 1.4 along c). The plasmon is given for light polarised across c, where the crystal conducts best. That polarisation's ε₁ first rises through zero at 0.99 eV, but with an ε₂ of 17 that is too damped to count as a plasmon. The lowest zero that is sharp, or has little loss, is the plasmon at 17.48 eV.", "Up to 8 eV, the mean ε₂ of the transitions between bands has local peaks of 27 at 1.7 eV and 15 at 2.8 eV. For light polarised across c, the ε₂ of the transitions between bands is already over 1 at 0.3 eV, the lowest energy that is looked at, so no onset is given. A clear window, in which it stays under 1 just above the plasmon, is looked for only where the plasmon lies under 5 eV.", "At 633 nm, by axis, ε is 3.5 + 17i across c and −11 + 24i along c. Depending on the polarisation, it reflects 48% across c and 66% along c, a contrast of 18 points.", "Between 0.5 and 5 eV, a small sphere of it in water absorbs with its most prominent peak at 2.40 eV, where its cross-section for each volume is 17 μm² per μm³ and ε is −0.83 + 9.0i for the polarisation that absorbs most. By 5 eV that cross-section has risen further, to 50. The sphere's plasmon needs ε₁ near −3.5 and a small ε₂.", "From 0.3 eV, the lowest energy that is looked at, to 0.98 eV, ε₁ is negative for one polarisation and positive for another, and that is the widest of several such stretches. But to count as hyperbolic it has to be larger in size than ε₂ in both, and no such range is 0.05 eV wide. Within that stretch it comes nearest at 0.47 eV, where ε is −32 + 44i across c and 26 + 35i along c."]}, "run_times": {"this_property": ["r²SCAN single point with independent-particle optics (10 atoms, 324 k-points, 162-point k-mesh for the optics, 163 bands, k·p interpolation between the k-points): 2.5 min on 4 vCPUs (AMD EPYC)."]}}